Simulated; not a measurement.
{"formula": "Zr5Sn2Ge2", "space_group": "Cmce", "property": "optical response and colour of a metal", "method": {"name": "r²SCAN", "program": "dft", "known_error": "In our tests on 21 metals, its reflectance near 633 nm missed the measured one by 4 percentage points in the median, but by 19 to 28 in copper, TiN and AuAl₂, and in an earlier test by 38 in VN."}, "notes": ["The spectrum is that of independent particles, without local fields or spin–orbit coupling. The free electrons' damping isn't calculated, but taken as 0.1 eV. The transitions between bands are smeared by 0.1 eV, and their lifetimes, which would smooth peaks and dips, are left out.", "A reflectance is a flat surface's at normal incidence, and the colour is that of its mirror reflection in daylight. They and ε are means over polarisations. The film is free-standing and has that mean ε, and the sunlight is AM1.5G. The sphere is far smaller than the wavelength, and a value for a range is a mean over photon energy.", "The lowest plasmon is taken as the first energy at which ε₁ rises through zero with an ε₂ under 2, or under 5 if that zero is sharp. The strongest peak of energy loss can lie far higher. Over 8 eV ε₁ often grazes zero, so the plasmon can be many eV wide, and another zero could have counted. Its energy hasn't been tested against measurement."], "values": {"unscreened_plasma_energy_of_free_electrons_eV": 2.63, "least_unscreened_plasma_energy_over_polarisations_eV": 2.04, "polarisation_of_plasmon_and_onset": "along c", "lowest_plasmon_eV": 16.62, "interband_onset_eV": null, "reflectance_percent": {"450 nm": 43, "550 nm": 45, "633 nm": 46, "650 nm": 46}, "permittivity_at_633_nm": {"ε1": 4.8, "ε2": 16}, "interband_ε2": {"0.5 eV": 50, "0.75 eV": 29, "1 eV": 26, "1.25 eV": 28, "1.5 eV": 21, "2 eV": 16, "3 eV": 15, "5 eV": 9.8}, "colour_CIELAB": {"L*": 73, "a*": 0, "b*": 2, "C*": 2}, "sunlight_absorbed_by_an_opaque_piece_percent": 49, "daylight_through_a_10_nm_film_percent": 29, "width_of_hyperbolic_range_eV": 0.0, "absorption_of_a_small_sphere_in_water_um2_per_um3": {"400 to 700 nm": 14, "700 to 1350 nm": 5.9}, "mean_interband_ε2_from_800_to_2500_nm": 29}, "structure": {"cell": {"a": 14.331, "b": 7.393, "c": 7.299}, "sites": [["Zr", "4a", 0, 0, 0], ["Zr", "16g", 0.1255, 0.1673, 0.3307], ["Sn", "8d", 0.2108, 0, 0], ["Ge", "8f", 0, 0.13, 0.6297]], "relaxed_in": "r²SCAN", "starting_structure": "a calculated one from the Alexandria database"}, "ground_state": {"method": "r²SCAN", "program": "dft", "energy_above_hull_meV_per_atom": 84, "magnetic_order": "none"}, "notes_on_the_results": {"notes": ["The free electrons' plasma energy is 2.63 eV (2.0 along a, 2.9 along b and 2.9 along c). The plasmon is given for light polarised along c, where the crystal conducts best. That polarisation's ε₁ first rises through zero at 0.68 eV, but with an ε₂ of 31 that is too damped to count as a plasmon. The lowest zero that is sharp, or has little loss, is the plasmon at 16.62 eV.", "For light polarised along c, the ε₂ of the transitions between bands is already over 1 at 0.3 eV, the lowest energy that is looked at, so no onset is given. A clear window, in which it stays under 1 just above the plasmon, is looked for only where the plasmon lies under 5 eV.", "At 633 nm, depending on the polarisation, it reflects 42% along a, 48% along b and 48% along c, a contrast of 6 points.", "The absorption of a small sphere of it in water has no strong, clear peak between 0.5 and 5 eV, but rises to 45 μm² per μm³ by 5 eV. The sphere's plasmon needs ε₁ near −3.5 and a small ε₂.", "From 5.19 eV to 5.93 eV, ε₁ is negative for one polarisation and positive for another, and that is the widest of several such stretches. But to count as hyperbolic it has to be larger in size than ε₂ in both, and no such range is 0.05 eV wide. Within that stretch it comes nearest at 5.85 eV, where ε is −1.1 + 11i along a, 1.2 + 11i along b and −0.15 + 11i along c."]}, "run_times": {"this_property": ["r²SCAN single point with independent-particle optics (18 atoms, 144 k-points, 36-point k-mesh for the optics, 278 bands, k·p interpolation between the k-points): 43 s on 16 vCPUs (Intel Xeon)."]}}